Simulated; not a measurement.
{"series": "Ions by the loss of H from BH₃₋ₙBrₙ, in the gas", "what_changes": "the number of H ligands that Br replaces, n", "about": "These values are gathered from the members' own records, and the series may have further members that aren't given here. A pair of members is compared in the methods that have both. The methods disagree on it if two put it in opposite orders, each by more than any stated margin, and it's otherwise too close to tell if one is within that margin. Signs are counted likewise. A percentage is null where the mean size is within the margin. Agreement between methods doesn't show that they're right.", "quantities": [{"quantity": "the threshold at 0 K of dissociative attachment, with the electron on what is lost, in eV", "methods_and_checks": ["A threshold is the least energy that an electron has to bring for the parts at rest, with no barrier or resonance calculated, and a negative one means that the step gives out energy. Single points in PySCF, in a triple-zeta basis with diffuse functions (quadruple zeta for CCSD(T)), on ωB97X-D3(BJ) structures, with a shared spin–orbit shift and, unless the value is vertical, zero-point energy. A member may never have been made. Each ion has the lowest form that any start reached. Other isomers weren't searched for, and may lie lower. Thresholds of attachment aren't checked against measurements."], "members": [{"member": "e⁻ + BH3 → BH2 + H⁻", "ωB97M-V": 3.76, "PBE0-D3(BJ)": 3.73, "r²SCAN-D4": 3.6, "B2GP-PLYP-D3(BJ)": 3.9, "CCSD(T)": 3.75}, {"member": "e⁻ + BH2Br → BHBr + H⁻", "ωB97M-V": 3.72, "PBE0-D3(BJ)": 3.67, "r²SCAN-D4": 3.53, "B2GP-PLYP-D3(BJ)": 3.85, "CCSD(T)": 3.7}, {"member": "e⁻ + BHBr2 → BBr2 + H⁻", "ωB97M-V": 3.7, "PBE0-D3(BJ)": 3.64, "r²SCAN-D4": 3.48, "B2GP-PLYP-D3(BJ)": 3.81, "CCSD(T)": 3.67}], "agreement": {"margin": 0.05, "all methods": {"on_each_member's_sign": {"agree": 3, "disagree": 0}, "on_each_pair's_order": {"agree": 1, "disagree": 0, "too_close_to_tell": 2}}, "PBE0-D3(BJ) against ωB97M-V": {"on_each_member's_sign": {"agree": 3, "disagree": 0}, "on_each_pair's_order": {"agree": 1, "disagree": 0, "too_close_to_tell": 2}, "mean_difference": -0.0467, "mean_absolute_difference_as_percent_of_the_mean_size": 1.3, "mean_absolute_difference_in_changes_between_members_as_percent_of_their_mean_size": null}, "r²SCAN-D4 against ωB97M-V": {"on_each_member's_sign": {"agree": 3, "disagree": 0}, "on_each_pair's_order": {"agree": 1, "disagree": 0, "too_close_to_tell": 2}, "mean_difference": -0.19, "mean_absolute_difference_as_percent_of_the_mean_size": 5.1, "mean_absolute_difference_in_changes_between_members_as_percent_of_their_mean_size": null}, "B2GP-PLYP-D3(BJ) against ωB97M-V": {"on_each_member's_sign": {"agree": 3, "disagree": 0}, "on_each_pair's_order": {"agree": 1, "disagree": 0, "too_close_to_tell": 2}, "mean_difference": 0.127, "mean_absolute_difference_as_percent_of_the_mean_size": 3.4, "mean_absolute_difference_in_changes_between_members_as_percent_of_their_mean_size": null}, "CCSD(T) against ωB97M-V": {"on_each_member's_sign": {"agree": 3, "disagree": 0}, "on_each_pair's_order": {"agree": 1, "disagree": 0, "too_close_to_tell": 2}, "mean_difference": -0.02, "mean_absolute_difference_as_percent_of_the_mean_size": 0.5, "mean_absolute_difference_in_changes_between_members_as_percent_of_their_mean_size": null}}}, {"quantity": "the threshold at 0 K of dissociative ionisation, in eV", "methods_and_checks": ["A threshold is the least energy that an electron has to bring for the parts at rest, with no barrier or resonance calculated, and a negative one means that the step gives out energy. Single points in PySCF, in a triple-zeta basis with diffuse functions (quadruple zeta for CCSD(T)), on ωB97X-D3(BJ) structures, with a shared spin–orbit shift and, unless the value is vertical, zero-point energy. A member may never have been made. Each ion has the lowest form that any start reached. Other isomers weren't searched for, and may lie lower. The check that follows covers only the members that are marked as within it. On 16 measured thresholds of dissociative ionisation (of halomethanes, three hydrides and three carbonyls), ωB97M-V is off by a mean of 0.25 eV (2.1%), which passes the limit of 3% that was set beforehand, as do its trends."], "members": [{"member": "e⁻ + BH3 → BH2⁺ + H + 2 e⁻", "ωB97M-V": 12.68, "PBE0-D3(BJ)": 12.74, "r²SCAN-D4": 12.83, "B2GP-PLYP-D3(BJ)": 12.61, "CCSD(T)": 12.69}, {"member": "e⁻ + BH2Br → BHBr⁺ + H + 2 e⁻", "ωB97M-V": 11.83, "PBE0-D3(BJ)": 11.85, "r²SCAN-D4": 11.86, "B2GP-PLYP-D3(BJ)": 11.78, "CCSD(T)": 11.86}, {"member": "e⁻ + BHBr2 → BBr2⁺ + H + 2 e⁻", "ωB97M-V": 11.47, "PBE0-D3(BJ)": 11.43, "r²SCAN-D4": 11.41, "B2GP-PLYP-D3(BJ)": 11.39, "CCSD(T)": 11.51}], "agreement": {"margin": 0.05, "all methods": {"on_each_member's_sign": {"agree": 3, "disagree": 0}, "on_each_pair's_order": {"agree": 3, "disagree": 0}}, "PBE0-D3(BJ) against ωB97M-V": {"on_each_member's_sign": {"agree": 3, "disagree": 0}, "on_each_pair's_order": {"agree": 3, "disagree": 0}, "mean_difference": 0.0133, "mean_absolute_difference_as_percent_of_the_mean_size": 0.3, "mean_absolute_difference_in_changes_between_members_as_percent_of_their_mean_size": 8.3}, "r²SCAN-D4 against ωB97M-V": {"on_each_member's_sign": {"agree": 3, "disagree": 0}, "on_each_pair's_order": {"agree": 3, "disagree": 0}, "mean_difference": 0.04, "mean_absolute_difference_as_percent_of_the_mean_size": 0.7, "mean_absolute_difference_in_changes_between_members_as_percent_of_their_mean_size": 17.4}, "B2GP-PLYP-D3(BJ) against ωB97M-V": {"on_each_member's_sign": {"agree": 3, "disagree": 0}, "on_each_pair's_order": {"agree": 3, "disagree": 0}, "mean_difference": -0.0667, "mean_absolute_difference_as_percent_of_the_mean_size": 0.6, "mean_absolute_difference_in_changes_between_members_as_percent_of_their_mean_size": 2.5}, "CCSD(T) against ωB97M-V": {"on_each_member's_sign": {"agree": 3, "disagree": 0}, "on_each_pair's_order": {"agree": 3, "disagree": 0}, "mean_difference": 0.0267, "mean_absolute_difference_as_percent_of_the_mean_size": 0.2, "mean_absolute_difference_in_changes_between_members_as_percent_of_their_mean_size": 2.5}}}, {"quantity": "the threshold at 0 K of dissociative attachment, with the electron on what remains, in eV", "methods_and_checks": ["A threshold is the least energy that an electron has to bring for the parts at rest, with no barrier or resonance calculated, and a negative one means that the step gives out energy. Single points in PySCF, in a triple-zeta basis with diffuse functions (quadruple zeta for CCSD(T)), on ωB97X-D3(BJ) structures, with a shared spin–orbit shift and, unless the value is vertical, zero-point energy. A member may never have been made. Each ion has the lowest form that any start reached. Other isomers weren't searched for, and may lie lower. Thresholds of attachment aren't checked against measurements."], "members": [{"member": "e⁻ + BH3 → BH2⁻ + H", "note": "The singlet of BH2⁻ lies too close to its triplet to be sure of its spin.", "ωB97M-V": 4.25, "PBE0-D3(BJ)": 3.91, "r²SCAN-D4": 3.8, "B2GP-PLYP-D3(BJ)": 4.26, "CCSD(T)": 4.22}, {"member": "e⁻ + BH2Br → BHBr⁻ + H", "ωB97M-V": 3.53, "PBE0-D3(BJ)": 3.53, "r²SCAN-D4": 3.56, "B2GP-PLYP-D3(BJ)": 3.61, "CCSD(T)": 3.47}, {"member": "e⁻ + BHBr2 → BBr2⁻ + H", "ωB97M-V": 2.77, "PBE0-D3(BJ)": 2.77, "r²SCAN-D4": 2.78, "B2GP-PLYP-D3(BJ)": 2.83, "CCSD(T)": 2.68}], "agreement": {"margin": 0.05, "all methods": {"on_each_member's_sign": {"agree": 3, "disagree": 0}, "on_each_pair's_order": {"agree": 3, "disagree": 0}}, "PBE0-D3(BJ) against ωB97M-V": {"on_each_member's_sign": {"agree": 3, "disagree": 0}, "on_each_pair's_order": {"agree": 3, "disagree": 0}, "mean_difference": -0.113, "mean_absolute_difference_as_percent_of_the_mean_size": 3.2, "mean_absolute_difference_in_changes_between_members_as_percent_of_their_mean_size": 23.0}, "r²SCAN-D4 against ωB97M-V": {"on_each_member's_sign": {"agree": 3, "disagree": 0}, "on_each_pair's_order": {"agree": 3, "disagree": 0}, "mean_difference": -0.137, "mean_absolute_difference_as_percent_of_the_mean_size": 4.6, "mean_absolute_difference_in_changes_between_members_as_percent_of_their_mean_size": 32.4}, "B2GP-PLYP-D3(BJ) against ωB97M-V": {"on_each_member's_sign": {"agree": 3, "disagree": 0}, "on_each_pair's_order": {"agree": 3, "disagree": 0}, "mean_difference": 0.05, "mean_absolute_difference_as_percent_of_the_mean_size": 1.4, "mean_absolute_difference_in_changes_between_members_as_percent_of_their_mean_size": 4.7}, "CCSD(T) against ωB97M-V": {"on_each_member's_sign": {"agree": 3, "disagree": 0}, "on_each_pair's_order": {"agree": 3, "disagree": 0}, "mean_difference": -0.06, "mean_absolute_difference_as_percent_of_the_mean_size": 1.7, "mean_absolute_difference_in_changes_between_members_as_percent_of_their_mean_size": 4.1}}}]}